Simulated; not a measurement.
{"formula": "Ca6Au5", "space_group": "Immm", "property": "pair of antisites", "of": {"defect": "Au and Ca on each other's sites", "charge": 0}, "method": {"name": "r²SCAN supercell, relaxed in a fixed cell", "program": "dft", "known_error": "It wasn't checked against measurement; in our tests larger cells changed it by up to 0.52 eV, and may change it by more where the two atoms aren't neighbours or leave their sites."}, "notes": ["An element's sites are numbered in the order in which the structure lists them.", "The values leave out spin–orbit coupling."], "values": {"energy_to_exchange_two_nearby_atoms_eV": null}, "structure": {"cell": {"a": 5.094, "b": 7.21, "c": 15.279}, "sites": [["Ca", "4g", 0, 0.2464, 0], ["Ca", "8l", 0, 0.2519, 0.3324], ["Au", "2b", 0, 0.5, 0.5], ["Au", "4i", 0, 0, 0.1675], ["Au", "4j", 0.5, 0, 0.3359]], "relaxed_in": "r²SCAN", "starting_structure": "a calculated one from the Alexandria database"}, "ground_state": {"method": "r²SCAN", "program": "dft", "energy_above_hull_meV_per_atom": 52, "magnetic_order": "none"}, "notes_on_the_results": {"notes": ["Its energy isn't settled. A pair that lies 0.38 eV above the cheapest fails a check. One Au lies 6.0 Å away, about as far as the supercell reaches, yet its bond to one Au, which is 6.0 Å from the defect, goes from 3.61 to 3.28 Å. So the distortion may be that of the defect and its copies together, and a lone one's may differ. In a supercell of 55 atoms that repeats every 11.4 Å, the calculation gave 2.01 eV for the exchange of Au2–Ca1 (3.12 Å). A lone swap's energy in this crystal may be very different, so nothing here counts as a value. A learned potential (PET-OMat) gave DFT its first guess. Au1–Ca2 (3.12 Å) doesn't count, since on relaxing one of the two atoms goes back to its own site."]}, "run_times": {"this_property": ["The learned potential PET-OMat, relaxations of a supercell with an antisite pair, 2 runs (55 atoms): 38 s (4 defect positions) and 47 s (6 defect positions) on 16 vCPUs.", "r²SCAN relaxation in a fixed cell, 12 runs (55 atoms, 12 k-points): from 59 s (6 steps) to 4.7 min (10 steps) on 16 vCPUs, summing to 25 min.", "r²SCAN single point, 5 runs: from 79 s (11 atoms, 500 k-points) to 7.4 min (55 atoms, 100 k-points) on 16 vCPUs, summing to 24 min.", "r²SCAN single point (11 atoms, 60 k-points): 15 s on 4 vCPUs (Intel Xeon).", "Together these used 13 vCPU-hours.", "Its runs, timed or not, include those on the perfect crystal."]}}